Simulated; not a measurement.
{"material": "amorphous Sb₅₂Sn₁₂Te₃₆", "nominal_atomic_percent": {"Sb": 52.0, "Sn": 12.0, "Te": 36.0}, "how_its_cells_were_made": "A learned potential (a NEP) cooled 6 melts of about 100 atoms (starting temperature 1200 K) at 0.7 to 6.3 K/ps, under 0.3 GPa, and another, PET-MAD, annealed them. VASP, in r²SCAN+rVV10 without spin, then relaxed each glass's atoms and volume at 0 K. The melts were cooled under a load, which was chosen to bring six trial glasses near their measured densities. So fast a quench leaves more disorder than a real glass has, and the composition may really crystallise or unmix.", "remarks": ["Some of these results are doubtful; see the notes after them."], "cell": "Number 1 of 5. One cell's values scatter about the glass's.", "atoms_in_the_cell": {"Sb": 52, "Sn": 12, "Te": 36}, "structure": {"method": "A learned potential's quench, last relaxed in r²SCAN+rVV10 by our DFT code.", "cubic_cell_side_angstrom": 14.934, "positions_angstrom": {"Sb": [[7.51, 0.21, 4.72], [5.39, 6.15, 2.22], [12.12, 3.66, 10.65], [2.16, 5.21, 4.08], [7.42, 12.26, 13.24], [14.56, 11.12, 5.13], [11.97, 12.45, 0.77], [3.08, 7.92, 5.97], [9.88, 0.23, 12.82], [5.41, 2.02, 2.94], [0.89, 2.25, 7.14], [7.99, 2.83, 5.99], [1.93, 14.22, 7.1], [8.13, 7.02, 5.55], [8.6, 5.16, 8.26], [3.27, 0.98, 4.55], [4.06, 11.01, 0.63], [6.51, 4.77, 14.88], [3.23, 10.07, 12.96], [10.17, 3.74, 4.28], [13.98, 5.84, 11.24], [14.79, 4.27, 0.41], [10.87, 6.43, 5.13], [1.01, 11.86, 12.62], [7.97, 3.11, 10.3], [4.26, 13.29, 9.78], [10.44, 2.71, 14.22], [3.28, 8.56, 2.06], [6.81, 10.06, 0.19], [4.86, 14.4, 6.5], [6.61, 0.51, 0.33], [14.47, 5.53, 5.22], [2.16, 9.92, 7.95], [13.75, 8.66, 14.46], [2.41, 11.75, 5.67], [13.71, 13.59, 7.39], [8.95, 13.72, 0.65], [8.18, 9.23, 7.41], [9.74, 4.53, 12.11], [5.45, 8.24, 10.0], [5.94, 4.31, 4.56], [11.52, 5.09, 8.16], [7.4, 8.1, 2.79], [8.23, 2.77, 1.18], [4.29, 2.33, 12.32], [14.13, 2.66, 4.72], [11.35, 9.87, 7.49], [13.73, 1.18, 8.83], [8.78, 7.63, 9.83], [3.58, 3.64, 6.2], [5.6, 1.81, 7.99], [1.36, 12.74, 9.76]], "Sn": [[9.15, 7.47, 13.25], [11.53, 10.92, 11.77], [8.37, 11.38, 5.25], [4.66, 12.56, 12.52], [3.1, 4.96, 9.11], [3.28, 5.85, 13.02], [7.39, 14.31, 9.47], [11.71, 14.34, 5.28], [12.41, 1.05, 1.28], [0.64, 9.66, 2.9], [10.94, 8.45, 2.86], [1.25, 14.37, 1.25]], "Te": [[8.09, 11.56, 10.56], [11.64, 12.33, 8.98], [4.84, 9.55, 4.45], [14.26, 9.75, 11.64], [4.87, 10.7, 8.52], [11.23, 11.41, 4.73], [2.74, 7.58, 10.64], [4.19, 3.2, 0.59], [12.51, 13.59, 13.13], [9.33, 6.48, 1.21], [12.65, 6.04, 13.75], [10.87, 10.0, 14.78], [0.18, 5.06, 7.97], [10.07, 0.76, 10.04], [7.54, 12.13, 2.54], [12.55, 3.85, 2.18], [11.56, 8.09, 9.96], [3.4, 1.36, 9.77], [9.87, 0.42, 2.99], [11.59, 2.63, 6.58], [5.63, 4.75, 11.01], [3.48, 13.52, 2.84], [14.1, 8.91, 6.81], [8.88, 13.79, 6.9], [14.91, 11.44, 0.74], [0.35, 0.16, 10.95], [6.25, 8.01, 13.19], [1.38, 2.75, 2.67], [13.74, 7.55, 2.43], [1.6, 7.66, 14.6], [1.19, 4.06, 11.96], [5.03, 6.63, 7.54], [14.27, 1.83, 14.09], [6.88, 0.97, 12.42], [3.15, 14.67, 13.59], [13.98, 14.47, 3.37]]}}, "density": {"method": "The volume that VASP's r²SCAN+rVV10 gave after the learned potential's quench.", "known_error": "It was about 4% under the measured density in 32 chalcogenide glasses and films.", "g_per_cm3": 6.16}, "thermal_conductivity": {"method": "Calculated by the harmonic theory of Allen and Feldman, in r²SCAN+rVV10 without spin, by our plane-wave PAW DFT code. That relaxed the cell's atoms again at its volume, to 0.003 eV/Å, and found its force constants by perturbation theory, at 300 eV and Γ. They were interpolated to 4×4×4 wavevectors. The long-ranged forces of the Born charges are left out in this cell, where the filled and empty levels at that k-point, which may be a defect's, lie within 0.5 eV, and the levels there are smeared by 0.05 eV. A mode's diffusivity sums its couplings to the others by the heat flux, and we gave that sum's delta function a Gaussian's standard deviation of 0.28 meV, which is four spacings of the lower half of the modes. The modes have Bose–Einstein statistics, and the structure is frozen at every temperature. Anharmonicity, the long free paths of sound waves, any electrons' heat and a film's interfaces are left out.", "known_error": "It usually reads low, and it failed its check on changes. For about 35 chalcogenide glasses and films at room temperature, it gave a median of about 0.75 of the measured value, and 0.6 to 1.15 for eight in ten. Most bulk selenides read about 0.7, as did Ge₂Sb₂Te₅, the best-measured film, while one laboratory's films and two Te-rich glasses mostly read high. It followed the changes among bulk Ge–Ga–Se glasses, but among like tellurides it did worse than assuming none. Other temperatures are unchecked, and many such glasses soften or crystallise below 600 K.", "at_300_k_w_per_m_k": 0.204, "along_x_y_and_z_at_300_k_w_per_m_k": [0.204, 0.191, 0.218], "by_temperature_w_per_m_k": {"100 K": 0.191, "150 K": 0.199, "200 K": 0.202, "250 K": 0.204, "300 K": 0.204, "400 K": 0.205, "500 K": 0.206, "600 K": 0.206}}, "notes_on_the_results": {"remarks": ["3 of the 6 melts showed Bragg peaks at first, and ended amorphous only when cooled again, faster.", "1 of the 6 melts ended with crystallites or stacked layers, and is left out."]}, "run_times": ["r²SCAN+rVV10 relaxation, perturbation theory and Allen–Feldman sums in our DFT code (100 atoms): 2,682 s on 16 vCPUs (AMD EPYC)."]}